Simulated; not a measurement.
{"what": "The passage of one Ni atom through graphene with a single C vacancy, at 4% biaxial tension.", "series": ["Metals through graphene with a single C vacancy, at 4% biaxial tension (the metal changes)", "Ni through graphene with a single C vacancy, under biaxial tension (the strain changes)"], "method": "Plane-wave PAW DFT in our DFT code, with a smooth cutoff about 480 eV, Gaussian smearing of 0.05 eV, a dipole correction and a search for lower electronic states at each minimum and top. Structures, and every value that names no other method, are from r²SCAN+rVV10 on a shifted 2×2 k-mesh, at its own lattice constant. The values of HSE06+rVV10, rev-vdW-DF2, RPBE are single points at those structures, and not their own minima or saddles. HSE06's rVV10 has our DFT code's own fitted damping. RPBE has no dispersion. Each value under energies includes the change that r²SCAN+rVV10 gave on a shifted 4×4 k-mesh. The periodic cell is neutral, with one guest, and the sheet free-standing, with no substrate, metal film or field. Energies are static, with no zero-point or thermal terms, and with collinear spin and no spin–orbit coupling.", "search": "The learned potential PET-MAD-S 1.6 proposed the structures: it dropped the atom on up to ten spots of each face (or of one, where they're alike) and put it at 16 random places in the sheet, all within 2.3 Å of the defect's middle, and relaxed 1 way through, of which 1 had its minima relaxed in DFT. The minima and tops given here were then relaxed in r²SCAN+rVV10, with every atom free and the cell fixed, the tops by a climbing elastic band. The atom was also dropped into the widest channel in r²SCAN+rVV10 itself. The path is the lowest over all those hops, which may be joined through copies by symmetry. Hops that looked far lower than the highest weren't climbed. No path was tried on which the atom stays behind in place of one of the sheet's, so a lower route may exist.", "lab_check": "The barriers are unchecked, as we found no measured one for a metal's passage through a known opening. Against related measurements, mostly on supported sheets or bulk crystals, r²SCAN+rVV10 missed two of our marks. Taking a top under the free atom's energy plus 0.3 eV as passable, it gave 4 of 5 reported outcomes (3 of them inferred with DFT's help), but not the only one that was blocked, Au at bilayer silica. For K on graphene it gave a binding 46% (0.46 eV) stronger, and a height just over 7% lower, than those on graphite, against marks of 25% and 7%. It met our marks on 6 bond lengths in graphene's holes (1.2% off on average; 4 are EXAFS fits of N-doped carbon powders) and on adatoms' sites and magnetism (5 of 6 right, but not Co's site).", "known_errors": "The search can miss a lower path or minimum. A second one, with other random starts and twice the effort, moved 5 of 58 random cases' barriers by over 0.1 eV: one down by 0.4 eV (53%), and four up by 8 to 14%. Another learned potential led DFT to a barrier over 0.1 eV lower in 2 of 27 (by 4 to 5%), and to such a deeper minimum in 1 of 28 (by 7% of its binding). Cells about twice as large moved 10 barriers by 0.05 eV on average (1.5% of their mean, but 45% of the smallest), and their binding energies by up to 7%, though the cases that depend most on the k-mesh weren't among them. In 4 cases VASP, on the same structures, differed by up to 0.02 eV in the barrier (at most 8%) and up to 0.13 eV in the binding energy (29% of that one).", "definitions": "A minimum counts if the guest has pulled none of the sheet's atoms from its place and lies within 3.1 Å of the defect's axis, or else only where no other was found. A landing is the lowest such one that an atom dropped from that side relaxed into, which can lie within the sheet, or at which the proposed paths stopped at over 0.5 Å from the middle on that side, if the way from there has the same top. A barrier is the path's top over that landing, so it leaves out the energy to get away again afterwards. The binding energy is the free atom's and the empty sheet's, less that of the deepest minimum that counts, which needn't lie on the path. A height is over the sheet's middle plane, as that lies about the atom. The solid metal is fcc Ni.", "empty_sheet": {"cell": "C71", "unstrained_lattice_constant_A": 2.455, "faces_are_alike": true, "widest_straight_channel_radius_to_the_nuclei_A": 1.65, "buckling_A": 0.0, "cell_moment_muB": {"r²SCAN+rVV10": 2.0, "HSE06+rVV10": 2.0, "rev-vdW-DF2": 2.0, "RPBE": 2.0}, "work_function_of_the_upper_face_eV": 4.65, "about": "This is the lowest form that was found from starts near the plain cut. One whose atoms have hopped to other sites could be lower.", "largest_move_as_the_opening_relaxed_A": 0.21}, "free_atom_moment_muB": {"r²SCAN+rVV10": 2.0, "HSE06+rVV10": 2.0, "rev-vdW-DF2": 2.0, "RPBE": 2.0}, "outcome": "In r²SCAN+rVV10 the opening holds the atom 5.5 eV more tightly than the perfect sheet does, so getting away costs more than passing.", "energies": {"barrier_from_above_eV": {"r²SCAN+rVV10": 1.1, "HSE06+rVV10": 1.15, "rev-vdW-DF2": 1.08, "RPBE": 1.18}, "binding_energy_eV": {"r²SCAN+rVV10": 7.21, "HSE06+rVV10": 6.46, "rev-vdW-DF2": 7.55, "RPBE": 6.71}, "top_over_the_free_atom_eV": {"r²SCAN+rVV10": -6.11, "HSE06+rVV10": -5.31, "rev-vdW-DF2": -6.48, "RPBE": -5.53}, "deepest_minimum_over_the_solid_metal_eV": {"r²SCAN+rVV10": -2.36}, "top_over_the_solid_metal_eV": {"r²SCAN+rVV10": -1.26}, "deepest_minimum_over_an_adatom_on_the_perfect_sheet_eV": {"r²SCAN+rVV10": -5.55, "HSE06+rVV10": -5.45, "rev-vdW-DF2": -5.62, "RPBE": -5.51}, "top_over_an_adatom_on_the_perfect_sheet_eV": {"r²SCAN+rVV10": -4.45, "HSE06+rVV10": -4.31, "rev-vdW-DF2": -4.54, "RPBE": -4.33}}, "agreement": {"barrier_from_above": "The 4 functionals span 0.10 eV (9% of r²SCAN+rVV10's value), and agree on the sign.", "binding_energy": "The 4 functionals span 1.09 eV (15% of r²SCAN+rVV10's value), and agree on the sign.", "top_over_the_free_atom": "The 4 functionals span 1.17 eV (19% of r²SCAN+rVV10's value), and agree on the sign."}, "rates": {"about": "log₁₀ of the passages a second of an atom at the upper landing, by Arrhenius's law with an assumed, and not calculated, attempt frequency of 10¹³ per second. It leaves out getting away on the far side, and the atom's leaving by easier ways.", "at_100_C": {"r²SCAN+rVV10": -1.9, "HSE06+rVV10": -2.5, "rev-vdW-DF2": -1.6, "RPBE": -2.9, "spread_in_decades": 1.4}, "at_400_C": {"r²SCAN+rVV10": 4.8, "HSE06+rVV10": 4.4, "rev-vdW-DF2": 4.9, "RPBE": 4.2, "spread_in_decades": 0.7}}, "landing_from_above": {"height_A": 0.79, "nearest_neighbours_A": {"C": [1.8, 1.8, 1.8]}, "guest_hirshfeld_moment_muB": 0.0, "guest_bader_charge_e": 0.61, "largest_move_of_a_sheet_atom_A": 0.11, "cell_moment_muB": {"r²SCAN+rVV10": 0.0, "HSE06+rVV10": 0.0, "rev-vdW-DF2": 0.0, "RPBE": 0.0}, "work_function_of_the_upper_face_eV": 4.38}, "top_of_the_path": {"height_A": 0.0, "nearest_neighbours_A": {"C": [1.75, 1.75, 1.75]}, "guest_hirshfeld_moment_muB": 0.21, "guest_bader_charge_e": 0.57, "largest_move_of_a_sheet_atom_A": 0.29, "cell_moment_muB": {"r²SCAN+rVV10": 0.0, "HSE06+rVV10": 0.0, "rev-vdW-DF2": 0.0, "RPBE": 0.0}, "work_function_of_the_upper_face_eV": 4.7, "energy_of_bending_the_sheet_alone_eV": 0.47}, "path": {"about": "From above to below, in r²SCAN+rVV10, without the finer mesh. Energies count from the landing from above, and the images' include the smearing's entropy.", "steps": [{"minimum_eV": 0.0, "height_A": 0.79, "nearest_neighbours_A": {"C": [1.8, 1.8, 1.8]}}, {"hop": "climbed", "top_eV": 1.1, "images_height_A": [0.79, 0.6, 0.0, -0.61, -0.79], "images_eV": [0.0, 0.17, 1.12, 0.16, 0.0], "images_cell_moment_muB": [0, 0, 0, 0, 0]}, {"minimum_eV": 0.0, "height_A": -0.79, "nearest_neighbours_A": {"C": [1.8, 1.8, 1.8]}}], "crosses_this_far_from_the_axis_A": 0.1}, "structures": {"about": "Cartesian positions in Å, from r²SCAN+rVV10, of the guest and of 24 of the sheet's atoms about its way.", "cell": [[15.318, 0.0, 0.0], [-7.659, 13.265, 0.0], [0.0, 0.0, 14.0]], "empty": ["C 1.42 -0.82 0.00", "C -1.27 2.25 0.00", "C 0.03 1.68 0.00", "C -1.28 3.72 0.00", "C 1.29 -2.23 0.00", "C 2.57 -2.97 0.00", "C 2.57 0.00 0.00", "C 3.85 -0.74 0.00", "C 1.30 2.27 0.00", "C 2.57 1.50 0.00", "C 0.00 4.45 0.00", "C 1.30 3.74 0.00", "C 3.84 -2.22 0.00", "C 3.83 2.22 0.00", "C -3.86 -0.76 0.00", "C -3.85 -2.23 0.00", "C -2.59 -2.99 0.00", "C -2.58 -0.03 0.00", "C -1.44 -0.87 0.00", "C -3.82 2.20 0.00", "C -2.55 1.47 0.00", "C 0.00 -4.43 0.00", "C -1.32 -2.26 0.00", "C -0.01 -2.98 0.00"], "landing_from_above": ["Ni 0.00 0.00 0.83", "C 1.43 -0.83 0.10", "C -1.30 2.25 0.03", "C 0.00 1.65 0.10", "C -1.29 3.72 0.00", "C 1.30 -2.25 0.03", "C 2.58 -2.98 0.00", "C 2.60 0.00 0.03", "C 3.87 -0.75 0.00", "C 1.30 2.25 0.03", "C 2.58 1.49 0.01", "C 0.00 4.44 0.00", "C 1.29 3.72 0.00", "C 3.85 -2.22 0.00", "C 3.84 2.22 0.00", "C -3.87 -0.75 0.00", "C -3.85 -2.22 0.00", "C -2.58 -2.98 0.00", "C -2.60 0.00 0.03", "C -1.43 -0.83 0.10", "C -3.84 2.22 0.00", "C -2.58 1.49 0.01", "C 0.00 -4.43 0.00", "C -1.30 -2.25 0.02", "C 0.00 -2.98 0.01"], "top_of_the_path": ["Ni -0.06 0.03 0.00", "C 1.46 -0.84 0.00", "C -1.29 2.29 0.10", "C 0.04 1.76 0.28", "C -1.29 3.75 0.04", "C 1.31 -2.27 0.01", "C 2.58 -2.99 0.01", "C 2.62 0.00 -0.01", "C 3.88 -0.74 -0.01", "C 1.32 2.31 0.09", "C 2.58 1.50 0.04", "C 0.01 4.47 0.03", "C 1.30 3.76 0.03", "C 3.85 -2.22 0.00", "C 3.84 2.22 0.01", "C -3.89 -0.76 -0.04", "C -3.87 -2.24 -0.03", "C -2.61 -3.01 -0.03", "C -2.63 -0.03 -0.10", "C -1.50 -0.91 -0.28", "C -3.83 2.21 0.00", "C -2.56 1.48 0.00", "C 0.00 -4.44 -0.01", "C -1.34 -2.30 -0.09", "C -0.01 -2.99 -0.04"]}, "run_times": ["relaxation with r²SCAN+rVV10 in our DFT code (2 atoms): 4 s on 8 vCPUs (AMD EPYC).", "starting structures, relaxed by the learned potential PET-MAD-S 1.6 (71 atoms): 55 s on 4 vCPUs (AMD EPYC).", "r²SCAN+rVV10 relaxations in our DFT code, with searches for lower electronic states, 17 runs (71 to 72 atoms): 135 to 563 s each on 16 vCPUs (AMD EPYC, Intel Xeon).", "a search for resting places and paths, by the learned potential PET-MAD-S 1.6 (72 atoms): 137 s on 8 vCPUs (AMD EPYC).", "r²SCAN+rVV10 climbing elastic band in our DFT code, with a search for lower electronic states at its top (72 atoms): 594 s on 16 vCPUs (Intel Xeon).", "single points in our DFT code, with searches for lower electronic states, by r²SCAN+rVV10, rev-vdW-DF2, RPBE, 4 runs (1 to 72 atoms): 107 to 1,653 s each on 16 vCPUs (AMD EPYC, Intel Xeon).", "HSE06+rVV10 single point in our DFT code, started from r²SCAN+rVV10's, with searches for lower electronic states, 2 runs (72 atoms): 838 to 2,137 s each on 16 vCPUs (Intel Xeon).", "single points in our DFT code, with searches for lower electronic states, by r²SCAN+rVV10 (71 atoms): 310 s on 16 vCPUs (AMD EPYC 9755).", "HSE06+rVV10 single point in our DFT code, started from r²SCAN+rVV10's, with searches for lower electronic states (1 atoms): 30 s on one H200.", "HSE06+rVV10 single point in our DFT code, started from r²SCAN+rVV10's, with searches for lower electronic states (71 atoms): 35 s on one H100.", "r²SCAN+rVV10 relaxation of the solid metal in our DFT code (1 atoms): 8 s on 8 vCPUs (AMD EPYC)."]}